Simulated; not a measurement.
{"formula": "HfTiP2", "space_group": "P-6m2", "property": "electric field gradients and quadrupole couplings", "method": {"name": "r²SCAN", "program": "dft", "known_error": "In our tests on 74 crystals, 83 quadrupole couplings of various elements lay typically 10% from the measured ones, and within 25% four times in five, though small ones can be far off."}, "notes": ["The gradients are for atoms at rest. Vzz is the tensor's principal value of largest size. A coupling is the size of eQVzz/h, for the isotope's tabulated quadrupole moment Q (Stone, IAEA, INDC(NDS)-0833, 2021). A site's number counts its element's sites in the structure's order.", "Spin–orbit coupling is left out, which can move the gradients at and beside Hf. In our tests it moved some heavy elements' by next to nothing, and Bi's in Bi₂Se₃ by over half."], "caution": "Some of these results are doubtful; see the notes after them.", "values": {"sites": {"Hf": {"Vzz_1e21_V_per_m2": -7.48, "asymmetry": 0.0, "isotope": "177Hf", "quadrupole_coupling_size_MHz": 609, "highest_NQR_line_MHz": 131}, "Ti": {"Vzz_1e21_V_per_m2": -2.0, "asymmetry": 0.0, "Vzz_axis": "along c", "isotope": "49Ti", "quadrupole_coupling_size_MHz": 11.9, "highest_NQR_line_MHz": 2.56}, "P1": {"Vzz_1e21_V_per_m2": -0.51, "asymmetry": 0.0}, "P2": {"Vzz_1e21_V_per_m2": 0.09, "asymmetry": 0.0}, "P3": {"Vzz_1e21_V_per_m2": 1.22, "asymmetry": 0.0}}}, "structure": {"cell": {"a": 3.589, "c": 12.002}, "sites": [["Hf", "2g", 0, 0, 0.361], ["Ti", "2h", "1/3", "2/3", 0.1284], ["P", "1a", 0, 0, 0], ["P", "1d", "1/3", "2/3", 0.5], ["P", "2i", "2/3", "1/3", 0.237]], "relaxed_in": "r²SCAN", "starting_structure": "a calculated one from the Open Quantum Materials Database"}, "ground_state": {"method": "r²SCAN", "program": "dft", "energy_above_hull_meV_per_atom": 8, "magnetic_order": "none"}, "notes_on_the_results": {"notes": ["At Hf, P1, P2 and P3, a coarser mesh of k-points may change the gradient by up to a quarter, or by 0.04 × 10²¹ V/m² where it is small."]}, "run_times": {"this_property": ["r²SCAN single point with electric field gradients (8 atoms, 3,703 k-points): 33 s on 16 vCPUs (Intel Xeon).", "r²SCAN single point with electric field gradients (8 atoms, 1,800 k-points): 64 s on 4 vCPUs (Intel Xeon).", "Together these used 13 vCPU-minutes."]}}